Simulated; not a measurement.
{"formula": "Tl2BrCl", "space_group": "Fm-3m", "property": "relaxed structure and formation energy", "method": {"name": "r²SCAN+rVV10", "program": "our DFT code"}, "notes": ["A learned potential took the relaxation's first steps, and DFT finished it. No distortion of lower symmetry was looked for, except any that an order of spins or orbitals brings, so the crystal may be unstable against one.", "The values with spin–orbit coupling rest on a further run, with no atom moved. All the others leave it out. In our tests on six compounds, our DFT code and VASP differed by 0.01 eV per atom on average in the coupling's effect on the formation energy.", "The hull is built from a list of measured and predicted phases of these elements, in the same method. Most of those were relaxed by a learned potential and then loosely by DFT, which in a few left the potential's cell as it was.", "Without spin–orbit coupling, which lowers free atoms of Tl, Pb, Bi and Po, the cohesive energy is too high.", "The formation energy is relative to hcp Tl, solid Br₂ and Cl₂ molecules.", "Without spin–orbit coupling, the gap in r²SCAN+rVV10 of a halide of Tl or Pb is typically about 10% too narrow.", "With spin–orbit coupling a gap in r²SCAN+rVV10 is usually too narrow, so it needn't be nearer the real one than the gap without."], "structure": {"cell": {"a": 7.746}, "sites": [["Tl", "8c", 0.25, 0.25, 0.25], ["Br", "4a", 0, 0, 0], ["Cl", "4b", 0.5, 0.5, 0.5]], "relaxed_in": "r²SCAN+rVV10", "before_relaxation": {"source": "a calculated one from the Alexandria database", "space_group": "Fm-3m", "cell": {"a": 7.923}, "sites": [["Tl", "8c", 0.25, 0.25, 0.25], ["Br", "4a", 0, 0, 0], ["Cl", "4b", 0.5, 0.5, 0.5]]}}, "values": {"formation_energy_eV_per_atom": -1.078, "energy_above_hull_meV_per_atom": 6, "cohesive_energy_eV_per_atom": 2.95, "band_gap_eV": 2.21, "gap_is_direct": true, "least_direct_gap_eV": 2.21, "density_g_per_cm3": 7.49, "volume_Å3_per_atom": 29.05, "magnetic_order": "none", "formation_energy_with_spin_orbit_eV_per_atom": -0.991, "band_gap_with_spin_orbit_eV": 1.53, "least_direct_gap_with_spin_orbit_eV": 2.01, "dimensions_of_bonding": 3, "is_polar": false, "nearest_neighbours_Å": {"Tl–Br": 3.35, "Tl–Cl": 3.35}, "neighbours": {"Tl": "4 Br at 3.35 Å and 4 Cl at 3.35 Å [TlBr₄Cl₄ cube]", "Br": "8 Tl at 3.35 Å", "Cl": "8 Tl at 3.35 Å"}, "shortest_distances_of_other_pairs_Å": {"Tl–Tl": 3.87}, "lowest_mixture_of_other_formulas": [{"formula": "TlBr", "space_group": "Pm-3m", "share_of_atoms": 0.5, "formation_energy_eV_per_atom": -0.954, "structure_is_from": "the Materials Project"}, {"formula": "TlCl", "space_group": "Pm-3m", "share_of_atoms": 0.5, "formation_energy_eV_per_atom": -1.214, "structure_is_from": "the Materials Project"}], "energy_above_that_mixture_meV_per_atom": 6}, "notes_on_the_results": {"notes": ["Through its 4 Br and 4 Cl, Tl shares faces with 6 Tl, edges with 12 Tl, and corners with 8 Tl.", "Another structure of this formula, one from Alexandria in space group R-3m, lies 30 meV per atom above the crystal.", "No moments survive from a start with parallel spins.", "The band gap is direct, at X."], "on_the_method": {"known_error": "On compounds with a large volume per atom in our tests, it missed measured formation enthalpies by 0.06 eV per atom and volumes by 1.7% on average. Its competing phases and elements may have used any of our builds. Put on one zero, their energies agreed within 0.13 meV per atom in nine of ten, but about one magnetic run in fifty ended in another state."}}, "run_times": {"relaxation_and_ground_state": ["The learned potential PET-MAD, first guess at the structure, which DFT may not use (4 atoms): 8 s on 4 vCPUs (Intel Xeon).", "Our DFT code, r²SCAN+rVV10 single point, 2 runs (4 atoms, 4×4×4 k-mesh): 5 s (spin-polarised) and 5 s on 4 vCPUs (Intel Xeon).", "Our DFT code, r²SCAN+rVV10 relaxation, 2 runs (4 atoms): 8 s (4×4×4 k-mesh, 5 steps) and 9 s (7×7×7 k-mesh, 4 steps) on 4 vCPUs (Intel Xeon).", "Our DFT code, r²SCAN+rVV10 single point with band energies, 2 runs (4 atoms, 5×5×5 k-mesh): 4 s (bands at 33 k-points) and 5 s (bands at 4 k-points) on 4 vCPUs (Intel Xeon).", "Our DFT code, r²SCAN+rVV10+SOC single point with band energies (4 atoms, 4×4×4 k-mesh, bands at 8 k-points): 7 s on 4 vCPUs (Intel Xeon).", "Our DFT code, r²SCAN+rVV10+SOC single point with band energies (4 atoms, 4×4×4 k-mesh, with a search for the band edges over many further k-points): 4 s on 16 vCPUs (Intel Xeon).", "Together these used 4.5 vCPU-minutes."]}}